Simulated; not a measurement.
{"title": "Dissociative adsorption, on bare Si(100), with buckled dimers (p(2×2)): SiH₂(NEt₂)₂ dissociates at its bond to NEt₂", "sort": "dissociative adsorption", "process": "Steps of this sort occur in chemical vapour and atomic layer deposition. These molecules and this surface are one of many combinations that were calculated for comparison, and need not be a working process.", "equation": "SiH₂(NEt₂)₂ → SiH₂(NEt₂)* + NEt₂*", "notation": "A star marks what is bound to the surface. NEt₂ is diethylamido.", "surface": "bare Si(100), with buckled dimers (p(2×2))", "molecules": ["SiH₂(NEt₂)₂, bis(diethylamino)silane (BDEAS)"], "series": [{"series": "on several surfaces: SiH₂(NEt₂)₂ dissociates at its bond to NEt₂", "what_changes": "the surface", "here": "bare Si(100), with buckled dimers (p(2×2))"}, {"series": "on bare Si(100), with buckled dimers (p(2×2)): SiH₂L₂ dissociates at its bond to L", "what_changes": "the ligand L", "here": "NEt₂"}], "method": {"slab": "The slab was cut from the bulk crystal, with 7 atomic layers and an H-capped back. The lowest 2 layers and their H are held. The cell has r²SCAN+rVV10's own lattice constants. The p(2×2) buckling stands in for the real face's closely related c(4×2). For this record DFT relaxed all but the 32 held atoms of the slab's 72 (Si₅₆H₁₆), in a periodic cell of 10.87 by 10.87 Å at 90° (1.18 nm²) that is 30 Å high. Any DFT that went into making the slab beforehand, as for its lattice constants, was done in our DFT code, another plane-wave PAW code.", "dft": "Plane-wave PAW DFT in VASP 6.6.1, with a cutoff of 500 eV, a 2×2 mesh of k-points shifted from Γ by 0.5 and 0.5 of a step, Gaussian smearing of 0.01 eV and a dipole correction. Each gas is one molecule in a box, at the same cutoff. The PAW datasets are VASP's C_GW_new, H_GW, N_GW_new and Si, whose projectors are applied in real space on slabs. Structures were converged on r²SCAN+rVV10's own forces, to 0.03 eV/Å unless a doubt says otherwise, by our optimiser, in which a learned potential only chooses the next point. Each energy is then a single point from a fresh start, with its total moment held at a whole number. Where a closed shell on a slab had orbitals that polarise easily, or a narrow gap, a start with opposed moments was tried too, and a triplet if that won, if the gap was narrow or, in r²SCAN+rVV10, if one atom had filled and empty levels close together. A molecule with a small gap was tried at other total moments. Other methods began from r²SCAN+rVV10's moments, and on a slab kept an open shell's total. The lowest state is given, and that search can miss a lower one. The values in HSE06-D3(BJ), rev-vdW-DF2 and RPBE are such single points on r²SCAN+rVV10's structures, and not those methods' own minima or saddles. RPBE has no dispersion term, so can put a state that dispersion binds, as it does a large adsorbed molecule, far too high. Short launches in RPBE start each run, seed its spins, and print the charges of r²SCAN+rVV10's orbitals, which they then hold still. Their energies and forces, of which VASP can warn, aren't used.", "search": "Paths were searched with the potential PET-MAD (PET-MAD-S 1.6, learned from r²SCAN without spin), with D3(BJ) added. From 8 choices of reacting atoms it relaxed 224 poses with the bonds half made, tried to climb from 43 of them to saddles, and drove the bonds from 20 other starts, and found 30 paths, repeats included. The choices were of these sorts: with the molecule's Si brought to a Si atom bonded to three Si, and its N to a Si atom bonded to three Si, across the bond between those; with the molecule's Si brought to a Si atom bonded to three Si, and its N to a Si atom bonded to three Si. A second learned potential made 192 further searches for saddles and relaxed 200 poses of the adsorbed gas. 4 of the lowest paths were then tried in DFT. The record gives one that runs downhill from the gas if there is one, and otherwise the lowest, preferring those without side reactions. Each saddle has a negative curvature in DFT, and was followed down on both sides. A lower path, or another reaction altogether, may exist. Any barrier between the gas and the path's start wasn't searched for in DFT."}, "known_errors": ["This sort of step missed our check against measurements. Against 2 measured activation energies of water's and methanol's sticking on Si(001), with zero-point terms added, r²SCAN+rVV10 was off by 0.45 eV on average (123% of their mean size), and too low in each. On the same structures the error was 0.27 eV (74%) in HSE06-D3(BJ), 0.33 eV (92%) in rev-vdW-DF2, 0.15 eV (40%) in RPBE. An apparent activation energy of sticking is only a rough measure of the saddle's energy from the gas. No precursor was checked. These checks, and any counts of repeated searches, are from calculations in our DFT code, another code. On our DFT code's structures for 81 cases, VASP's barriers and energies differed from that code's by a mean 0.016 eV in r²SCAN+rVV10 (1.4% of their mean size), by 0.009 eV or less in HSE06-D3(BJ) and RPBE (under 1%), and by 0.031 eV in rev-vdW-DF2 (3%). In the 38 quickest of 64 cases that were repeated whole, r²SCAN+rVV10's values differed by a median 0.013 eV (1%). But three of those searches ended with another path or site, and had values up to fourfold, or 1.5 eV, apart.", "In 97 random steps of this kind, searched with one potential, a second search with twice the tries found a path more than 0.1 eV lower, or one with no barrier, in 16, where barriers averaged 0.9 eV. Three slower ones hadn't ended, and neither search can find a mechanism that wasn't among its routes.", "In our DFT code, a finer k-mesh moved barriers and reaction energies by under 0.01 eV on average (under 1%), and by 0.17 eV at most.", "Energies are electronic ones, extrapolated to no smearing, with no zero-point, thermal or entropy terms and no spin–orbit coupling. They hold for this slab and coverage, and the slab's size wasn't varied for this case."], "doubts": ["Some of these results are doubtful; see the notes after them."], "reacting_bonds": {"site_and_mechanism": "with the molecule's Si brought to a Si atom bonded to three Si, and its N to a Si atom bonded to three Si", "bonds_to_form": ["Si73–Si50", "N78–Si49"], "bonds_to_break": ["Si73–N78"]}, "outcome": "One saddle was found on the path.", "values": [{"quantity": "barrier", "definition": "The energy of the saddle less that of the adsorbed complex. The path itself starts 0.30 eV above the latter, and no barrier between those two was calculated.", "eV": null}, {"quantity": "saddle's energy from the gas", "definition": "The energy of the saddle less that of the reactants apart. It's negative where the saddle lies below the gas's level.", "eV": null}, {"quantity": "reverse barrier", "definition": "The energy of the saddle less that of the path's end.", "eV": null}, {"quantity": "largest rise", "definition": "Each method's own largest rise from one state to a later one, between the reactants and the products, among the states that it calculated. In r²SCAN+rVV10 it's from the adsorbed complex to the saddle.", "eV": null}, {"quantity": "adsorption energy", "definition": "The energy of the adsorbed complex less that of the reactants apart. It's negative where the gas binds. In that state Si49–N78 formed already, though none of the step's bonds has parted. Only places near the reacting sites were searched.", "eV": {"r²SCAN+rVV10": -1.79, "HSE06-D3(BJ)": -1.95, "rev-vdW-DF2": -1.7, "RPBE": 0.72}, "agreement": "The slab's 3 methods with dispersion agree on the sign, and span 0.25 eV, or 14% of r²SCAN+rVV10's value. RPBE, without dispersion, has the opposite sign to r²SCAN+rVV10."}, {"quantity": "reaction energy", "definition": "The energy of the path's end less that of the reactants apart. It's negative where the step releases energy. The product is the minimum in which this path ends, and may not be the lowest.", "eV": {"r²SCAN+rVV10": -2.33, "HSE06-D3(BJ)": -2.48, "rev-vdW-DF2": -2.2, "RPBE": -0.75}, "agreement": "The slab's 3 methods with dispersion agree on the sign, and span 0.28 eV, or 12% of r²SCAN+rVV10's value. RPBE, without dispersion, has the same sign as r²SCAN+rVV10."}, {"quantity": "reaction energy to the lowest product found", "definition": "The same equation's energy, to the lowest product of a separate search over sites and conformers, which a learned potential proposed and DFT relaxed. No path to that product was calculated. This case's series take this value. Its route or site, before it relaxed: with the molecule's Si brought to a Si atom bonded to three Si, and its N to a Si atom bonded to three Si. In it Si49 is bonded to N78, Si48, Si41 and Si52; Si50 is bonded to Si42, Si73, Si53 and Si41; Si73 is bonded to H74, H75, N93 and Si50; N78 is bonded to C79, C77 and Si49.", "eV": {"r²SCAN+rVV10": -3.0, "HSE06-D3(BJ)": -3.11, "rev-vdW-DF2": -2.8, "RPBE": -0.76}, "agreement": "The slab's 3 methods with dispersion agree on the sign, and span 0.31 eV, or 10% of r²SCAN+rVV10's value. RPBE, without dispersion, has the same sign as r²SCAN+rVV10."}], "notes": ["In the potential, 1 of the 30 paths that were found reached the product with no saddle.", "No rate is given, since the barrier or the vibrations that were calculated don't support one.", "HSE06-D3(BJ)'s exact exchange is on VASP's coarser grid (PRECFOCK = Fast). "], "states": {"about": "All of these are r²SCAN+rVV10's, unless a key names another method. An atom's number is its place in the cell, and a bonded neighbour is any atom within about 1.3 times the sum of the covalent radii, which at a saddle can be a mere contact. Energies count from the surface before the step, with any arriving gas far away. An imaginary wavenumber is from DFT's curvature along a direction that the optimiser's model gave, so its size is roughly a lower limit. A slab's gap and edges are those of the whole thin slab at its k-points, surface states and underside included, so they aren't the material's own. Those points omit Γ, so they can overstate even the slab's gap, and serve only to compare states. Where a molecule has no bound empty level, its LUMO is a state of its box. The dipole is the whole cell's, and is positive where its positive end is on top. Bader's charges are left out where their basins were doubtful, and on a slab with covalent bonds between like atoms, where their signs can mislead. Hirshfeld's are on another scale, and are usually several times smaller. ", "in_order": [{"state": "the surface before the step", "is": "a minimum", "bonded_neighbours_Å": {"Si49": "Si48 2.33, Si41 2.33, Si52 2.34", "Si50": "Si53 2.34, Si42 2.38, Si41 2.38"}, "hirshfeld_charges_e": {"Si49": 0.1, "Si50": -0.08}, "gap_eV": {"r²SCAN+rVV10": 0.45, "HSE06-D3(BJ)": 0.8}, "band_edges_from_the_vacuum_eV": {"r²SCAN+rVV10": {"highest_filled": -5.35, "lowest_empty": -4.91}, "HSE06-D3(BJ)": {"highest_filled": -5.5, "lowest_empty": -4.7}}, "dipole_e_Å": -0.22}, {"state": "the arriving gas", "is": "a molecule of SiC₈H₂₂N₂", "lengths_Å": {"Si73–N78": 1.71}, "bonded_neighbours_Å": {"Si73": "H74 1.49, H75 1.49, N78 1.71, N93 1.71", "N78": "C79 1.46, C77 1.46, Si73 1.71"}, "hirshfeld_charges_e": {"Si73": 0.37, "N78": -0.18}, "homo_lumo_gap_eV": {"r²SCAN+rVV10": 4.8, "HSE06-D3(BJ)": 5.16}}, {"state": "the adsorbed complex", "is": "a minimum off the path, the lowest that was found with the gas whole, which may lie at another site", "energy_eV": -1.79, "lengths_Å": {"Si73–N78": 1.81, "N93–Si52": 1.99, "N78–Si49": 2.0}, "bonded_neighbours_Å": {"Si49": "N78 2.00, Si48 2.35, Si41 2.36, Si52 2.40", "Si52": "N93 1.99, Si44 2.36, Si43 2.37, Si49 2.40", "N78": "C79 1.52, C77 1.52, Si73 1.81, Si49 2.00", "N93": "C94 1.51, C92 1.52, Si73 1.82, Si52 1.99"}, "hirshfeld_charges_e": {"Si49": 0.11, "Si52": 0.11, "Si73": 0.41, "N78": -0.1, "N93": -0.1}, "gap_eV": {"r²SCAN+rVV10": 0.35, "HSE06-D3(BJ)": 0.6}, "dipole_e_Å": 1.11, "other_bonds_since_the_reactants": "Si52–N93 formed"}, {"state": "the path's start", "is": "a minimum", "energy_eV": -1.48, "lengths_Å": {"Si73–Si50": 2.56, "N78–Si49": 1.91, "Si73–N78": 2.08}}, {"state": "the saddle", "is": "a saddle", "lengths_Å": {"Si73–Si50": 2.47, "N78–Si49": 1.86, "Si73–N78": 2.29}, "angles_deg": {"N78–Si73–Si50": 116, "Si73–N78–Si49": 102}, "bonded_neighbours_Å": {"Si49": "N78 1.86, Si41 2.37, Si48 2.39, Si52 2.45", "Si50": "Si53 2.36, Si42 2.36, Si41 2.37, Si73 2.47", "Si73": "H74 1.50, H75 1.50, N93 1.72, N78 2.29, Si50 2.47", "N78": "C79 1.49, C77 1.49, Si49 1.86, Si73 2.29"}, "hirshfeld_charges_e": {"Si49": 0.13, "Si50": -0.02, "Si73": 0.27, "N78": -0.12}, "gap_eV": {"r²SCAN+rVV10": 0.42, "HSE06-D3(BJ)": 0.74}, "dipole_e_Å": 0.38}, {"state": "the path's end", "is": "a minimum", "energy_eV": -2.33, "lengths_Å": {"Si73–Si50": 2.36, "N78–Si49": 1.74, "Si73–N78": 4.17}, "bonded_neighbours_Å": {"Si49": "N78 1.74, Si41 2.38, Si48 2.39, Si52 2.44", "Si50": "Si42 2.35, Si73 2.36, Si41 2.36, Si53 2.38", "Si73": "H75 1.49, H74 1.49, N93 1.72, Si50 2.36"}, "hirshfeld_charges_e": {"Si49": 0.14, "Si50": 0.0, "Si73": 0.27, "N78": -0.18}, "gap_eV": {"r²SCAN+rVV10": 0.4, "HSE06-D3(BJ)": 0.7}, "dipole_e_Å": 0.33}]}, "structures": {"about": "Positions in Å of the reacting groups and the atoms that hold them, with the vacuum along +z. The slab is periodic in its plane, so two bonded atoms may be printed a cell apart. The minima and saddles are r²SCAN+rVV10's.", "the path's end": "Si41 4.10 6.69 13.78; Si42 6.81 9.44 13.66; Si48 1.45 3.97 13.78; Si49 3.28 4.85 15.04; Si50 5.91 7.67 14.92; Si52 5.00 3.13 15.20; Si53 7.56 6.00 14.51; Si73 5.61 8.38 17.15; H74 5.29 7.18 17.97; H75 4.45 9.32 17.16; C76 3.82 4.50 18.79; C77 2.77 4.29 17.70; N78 2.82 5.32 16.65; C79 1.80 6.35 16.75; C80 1.80 7.12 18.06; H81 4.82 4.45 18.35; H82 3.71 5.47 19.27; H83 3.74 3.72 19.55; H84 2.93 3.30 17.26; H85 1.76 4.27 18.13; H86 1.95 7.06 15.92; H87 0.79 5.92 16.59; H88 2.77 7.59 18.24; H89 1.56 6.48 18.91; H90 1.04 7.91 18.01; C91 8.13 8.01 19.62; C92 8.15 8.46 18.17; N93 6.97 9.23 17.78; C94 6.93 10.62 18.22; C95 7.83 11.55 17.41; H96 7.26 7.37 19.82; H97 8.09 8.86 20.31; H98 9.03 7.43 19.86; H99 9.05 9.05 17.97; H100 8.23 7.58 17.51; H101 5.90 10.98 18.15; H102 7.21 10.67 19.28; H103 8.86 11.20 17.39; H104 7.46 11.63 16.38; H105 7.82 12.56 17.83"}, "notes_on_the_results": {"doubts": ["Another proposed path, which might be lower, came to nothing in DFT. The path has a hump, at which no saddle was found."]}, "run_times": ["search for the step's paths with the learned potential PET-MAD and D3(BJ) (105 atoms): 5,253 s on 16 vCPUs (AMD EPYC).", "first guesses at the step's saddles with the learned potential PET-MAD and D3(BJ) (105 atoms): 735 s on 16 vCPUs (AMD EPYC).", "searches for saddles and their ends with a learned potential, and not DFT, 3 runs (105 atoms): 19 to 572 s each on one shared H100.", "turning groups about their bonds, with no energies: 4 s on 4 vCPUs (AMD EPYC).", "relaxations with a learned potential, and not DFT, 2 runs (105 atoms): 44 to 72 s each on one shared H100.", "checks of the proposed structures with the learned potential PET-MAD and D3(BJ), 2 runs (105 atoms): 17 to 256 s each on 8 vCPUs (AMD EPYC, Intel Xeon).", "r²SCAN+rVV10 relaxation in VASP, with the learned potential PET-MAD choosing the steps, 9 runs (72 to 105 atoms): 471 to 1,109 s each on 32 vCPUs (AMD EPYC, Intel Xeon).", "r²SCAN+rVV10 single point in VASP, after a rough start in RPBE, 12 runs (72 to 105 atoms): 792 to 3,686 s each on 32 vCPUs (AMD EPYC, Intel Xeon).", "r²SCAN+rVV10 relaxation of a molecule in VASP, with the learned potential PET-MAD choosing the steps, 2 runs (33 atoms): 1,244 to 4,027 s each on 8 vCPUs (AMD EPYC).", "r²SCAN+rVV10 single point of a molecule in VASP, after a rough start in RPBE (33 atoms): 244 s on 8 vCPUs (AMD EPYC).", "r²SCAN+rVV10 search for saddles and their ends in VASP, with the learned potential PET-MAD choosing the steps (105 atoms): 43,606 s on 32 vCPUs (AMD EPYC).", "search for the lowest product with the learned potential PET-MAD and D3(BJ) (105 atoms): 644 s on 16 vCPUs (AMD EPYC).", "rev-vdW-DF2 single point in VASP, after a rough start in RPBE (105 atoms): 871 s on 32 vCPUs (Intel Xeon).", "RPBE single point in VASP, after a rough start in RPBE (105 atoms): 753 s on 32 vCPUs (Intel Xeon).", "HSE06-D3(BJ) single point in VASP, after a rough start in RPBE, 5 runs (72 to 105 atoms): 1,038 to 5,710 s each on 32 vCPUs (AMD EPYC, Intel Xeon).", "rev-vdW-DF2 single point of a molecule in VASP, after a rough start in RPBE (33 atoms): 1,182 s on 8 vCPUs (Intel Xeon).", "RPBE single point of a molecule in VASP, after a rough start in RPBE (33 atoms): 104 s on 8 vCPUs (Intel Xeon).", "HSE06-D3(BJ) single point of a molecule in VASP, after a rough start in RPBE (33 atoms): 147 s on 8 vCPUs (AMD EPYC).", "rev-vdW-DF2 single point in VASP, after a rough start in RPBE, 4 runs (72 to 105 atoms): 1,032 to 1,660 s each on 16 vCPUs (AMD EPYC, Intel Xeon).", "RPBE single point in VASP, after a rough start in RPBE, 4 runs (72 to 105 atoms): 592 to 854 s each on 16 vCPUs (AMD EPYC, Intel Xeon).", "r²SCAN+rVV10 force constants by finite differences in VASP, 4 runs (72 to 105 atoms): 2,563 to 11,813 s each on 32 vCPUs (AMD EPYC, Intel Xeon).", "r²SCAN+rVV10 force constants by finite differences in VASP (33 atoms): 12,337 s on 8 vCPUs (AMD EPYC)."]}